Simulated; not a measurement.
{"film": "amorphous In–Ga–Zn oxide (In:Ga:Zn = 2:3:1)", "defect": "one added Cl", "series": "Added Cl atoms in amorphous In–Ga–Zn oxide (In:Ga:Zn = 2:3:1), from site to site", "method": "Plane-wave PAW DFT in our DFT code, at the one k-point (¼, ¼, ¼) and at the film's own fixed lattice. r²SCAN found the structures, with the middle of a smooth cutoff at 330 eV in the searches and then at 540 eV. HSE06, DD-PBE0 and HISS are single points at those structures, at 510 eV. DD-PBE0 has 1/ε∞ = 0.282 of exact exchange, by the film's calculated ε∞, and HISS is a double range-separated hybrid. An even number of electrons was relaxed without spin, and then tested for a lower magnetic state in r²SCAN, but not in the hybrids. \"HSE06, relaxed\" is no single point, but has each structure converged again in HSE06. At each charge DFT relaxed starting structures about the site. Where a first round of those gave a form of the wanted sort, with an even number of electrons, a learned potential proposed more. The lowest form of that sort was taken, which needn't be the lowest in the cell. Where hops were searched, it then settled, step by step, into any lower minimum that it reaches with its charge kept, either over less than 0.2 eV or, if that minimum is no hop away, by a way no higher than its lowest hop. The film wasn't annealed about it. Only the ion Cl⁻ was searched, between the film's atoms or in the place of an O that it pushes out. The first starts lay within about 3.5 Å of the chosen O, and were followed wherever they relaxed to. A formation energy has the Fermi level at the same method's conduction edge, counts Cl from ½Cl₂ at rest, and has Kumagai and Oba's correction for a charge's images. The edges are from a 2×2×2 mesh through Γ. Electrons that spread over more than a quarter of the atoms are the band's, and give no value. Atoms' charges and spins, lengths and harmonic wavenumbers are r²SCAN's, the last with all but the defect's own atoms held. A free energy adds the ideal gases, those atoms' modes and an O₂'s spin states, less the chosen O's three modes for each O of the film that those atoms include or replace, and no other change in the film's vibrations or edges. To see whether the glass itself had relaxed, each of r²SCAN's forms was undone and relaxed, which can miss a gain. A form one hop away wasn't, and may include one. It's the end of a hop that was recorded, and others may end lower. In, Ga and Zn count as bonded to O, F or N within 2.65, 2.35 and 2.5 Å, and to Cl within 0.35 more. Two anions are bonded within 2.1 Å, or 2.3 with Cl. A metal's count of O leaves out an added O₂. Its bond to O is broken or made if it passes that length by 0.15 Å on both sides. Coordinates are in Å from the middle of the defect's anions, or from the O that has most of a lone hole, as are a form's distances to the chosen site and to other forms. The film's change leaves out any atom that is added or taken out, with its bonds.", "film's_making": "The film is modelled by 8 cubic, periodic and stoichiometric cells of 174 atoms, with no surface and no hydrogen of their own. A learned potential cooled each from a melt, at 10 K/ps from 1,900 to 700 K, at no pressure. r²SCAN relaxed the cells to zero pressure, though a cube keeps a shear stress of about 1 GPa, and aged them: it put a vacancy (neutral, and +2) or a proton at each O, or a hydride beside each metal atom, relaxed, undid that and relaxed again, and kept any form that was over 0.04 eV lower with no O–O or metal–metal bond. A wider search can still find lower ones. A sputtered or ALD film isn't made so, and its structure may differ.", "known_errors": "At 30 sites of ten such defects in three compositions, r²SCAN's search was repeated with up to twice the starts and other random shakes. Of their 55 forms, 51 kept their energy within 0.05 eV. The other four differed by 0.3 to 0.5 eV (20 to 35% of r²SCAN's mean gap), two each way, so a search can miss a lower form. In cells four times as large, relaxed again in r²SCAN at the lower cutoff and with no new search, 55 formation energies moved by 0.13 eV, and 39 levels by 0.12 (root mean squares; both about 9% of that gap). Those of charged added O, of two holes and of two trapped electrons moved by up to 0.5. At the same structures, 16 r²SCAN levels differed in VASP by 0.04 eV, and 47 formation energies by 0.08 (root mean squares; 3 and 6% of that gap).", "lab_check": "No energy or level of this defect in an amorphous film was compared with a measurement, so those and their trends with composition are unchecked. In crystals, the enthalpies of making ZnCl₂, GaCl₃ and InCl₃ from their metals' oxides and Cl₂, with O₂ given off, were compared with measured ones, at 298 K and with r²SCAN's harmonic modes. HSE06's were 0.06 eV off for each Cl (a root mean square; 25% of these small enthalpies), within our bar of 0.2 eV, r²SCAN's 28%, DD-PBE0's 24% and HISS's 9%. HSE06's changes between metals were off by 12% of the measured changes, within our bar of 50%. None has dispersion, which would lower these open crystals, so errors may cancel there. HSE06's gap of amorphous InGaZnO₄ is 21% under measured ones, and DD-PBE0's and HISS's are 8 to 9% over.", "cell": {"atoms": "In24 Ga36 Zn12 O102", "side_Å": 13.04, "film's_density_g/cm³": 5.81}, "site": "cell 4, site 168, an O that was chosen at random, apart from its cell's others", "cell's_gap_eV": {"r²SCAN": 1.7, "HSE06": 2.83, "DD-PBE0": 3.84, "HISS": 3.78, "HSE06, relaxed": 2.9}, "calculated_static_permittivity_in_the_correction": 12.9, "charges": [{"charge": "−1", "starting_structures": "45", "it_is": "a chloride ion", "its_anions": [{"atom": "Cl", "its_metals_(and_how_many_O_each_has)": "In at 2.62 Å (5 O), Ga at 2.66 Å (4 O), In at 2.69 Å (5 O), In at 2.72 Å (4 O)", "Bader_charge_e": -0.68}], "from_the_chosen_site_Å": 2.88, "film's_change": {"furthest_move": "O by 0.89 Å", "move_over_0.5_Å": "1 O", "bonds_made": "1 In–O"}, "atoms_within_3.5_Å_xyz": "Cl 0.00 0.00 0.00; In -1.23 0.04 2.31; Ga -2.21 -0.06 -1.48; In 1.47 -1.87 1.26; In -0.07 2.58 -0.85; Ga 2.56 0.50 -1.07; O -2.85 -0.41 0.34; O 1.96 2.16 -0.37; O -1.19 -1.21 -2.43; O 0.69 0.94 2.73; O 2.84 -0.89 0.10; O -1.75 1.72 -1.68; O -0.38 -1.93 2.28; O 1.69 0.33 -2.65; O 0.36 -3.18 -0.34", "its_own_atoms'_wavenumbers_cm⁻¹": [252, 234, 186], "formation_energy_eV": {"r²SCAN": -1.17, "HSE06": -0.95, "DD-PBE0": -1.43, "HISS": -1.45, "HSE06, relaxed": -0.98}, "of_which_the_images'_correction_in_r²SCAN_eV": 0.1, "to_add_for_a_free_energy_eV": {"against": "1 bar of Cl₂", "100 °C": 0.36}}], "note_on_the_runs": "A run of rough relaxations has up to four, with the time of all and the steps of the longest.", "run_times": ["rough r²SCAN relaxations of a search, in our DFT code, 13 runs (174 to 175 atoms): 82 to 1,217 s each on 4 vCPUs (AMD EPYC, Intel Xeon).", "relaxations with a learned potential, and not DFT (175 atoms): 7 s on one shared H100.", "r²SCAN relaxation and single point, in our DFT code (175 atoms): 404 s on 8 vCPUs (Intel Xeon).", "single points in HSE06, DD-PBE0, HISS, with the search for lower states, in our DFT code (175 atoms): 66 s on one H100.", "HSE06 relaxation and single point, in our DFT code (175 atoms): 29 s on one H100.", "r²SCAN force constants by finite differences, in our DFT code, 2 runs (174 to 175 atoms): 239 to 273 s each on 8 vCPUs (AMD EPYC).", "the molecule Cl₂ in each method, with its modes, in our DFT code (2 atoms): 702 s on 8 vCPUs (Intel Xeon).", "rough r²SCAN relaxations of a search, in our DFT code (174 atoms): 9 s on one H200.", "r²SCAN relaxation and single point, in our DFT code (174 atoms): 19 s on one H200.", "single points in HSE06, DD-PBE0, HISS, with the search for lower states, in our DFT code (174 atoms): 41 s on one H200.", "HSE06 relaxation and single point, in our DFT code (174 atoms): 30 s on one H200.", "single points in r²SCAN, HSE06, DD-PBE0, HISS, with the search for lower states, in our DFT code (174 atoms): 136 s on one H200.", "single points in HSE06, with the search for lower states, in our DFT code (174 atoms): 39 s on one H200."]}